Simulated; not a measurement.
{"material": "ScZn on InP(001)", "family": "metallic compounds on III–V and II–VI semiconductors", "design": {"semiconductor": "InP", "face": "(001)", "contact": "ScZn"}, "name": "ScZn on InP(001)", "semiconductor": "InP", "semiconductor_face": "(001)", "contact": "ScZn", "contact_structure": "relaxed from COD 1527719", "contact_space_group": "Pm-3m", "spin": "none, so any magnetic order is left out", "terminating_element": null, "segregated_element": null, "method": "Periodic cells of alternating semiconductor and contact, each with two interfaces and its own orientation of the contact, which takes the strain. The learned potential PET-MAD chose each cell's endings and arrangement. Our DFT code then relaxed all but the semiconductor's middle in r²SCAN (PAW, 480 eV). A barrier joins r²SCAN's Fermi level to the bulk's HSE06 band edges through the electrostatic potential in that middle, with spin–orbit coupling in the valence edge. It and the interface energy are means of the cell's two interfaces. The interface energy is against the bulk semiconductor and the strained contact, whose strain energy is the learned potential's, at the chemical potentials given, and against the pure element for any added atoms. A relaxation has settled once its forces are under 0.12 eV/Å and the next step promises under 0.03 eV, or once they are under 0.35 eV/Å and two steps have gained under 0.03 eV.", "check_against_measurements": {"summary": "This method failed its comparison with measurements on such contacts. Against 47 published barriers of cleanly laid contacts on III–V crystals, nearly all pure metals and two on an antimony-covered face, it was 0.30 eV off (root mean square), and 0.19 eV too low on average. The difference between two contacts on one crystal was 0.22 eV off, which is worse than the 0.17 eV of predicting none, though the difference between two semiconductors under one metal did beat that. These compounds, the ordered alloys and interface energies are unchecked. So these values are this method's, and aren't known to be a real contact's.", "properties": {}}, "notes": ["every interface is clean and at 0 K; the search lets the outer 3 to 4 Å of each crystal mix, which for a reactive metal can take up most or all of the contact, as that may be only 11 Å thick", "the search is short and can miss the lowest arrangement, and the barriers have no image lowering or band bending", "the k-mesh is shifted to leave out the zone's centre, so states at a band's very edge aren't sampled; a negative barrier means that the Fermi level lies in the band, and its size is rough", "VASP supplied the band edges' small steps from the k-mesh to the true extrema, and the spin–orbit shift"], "caution": "Some of these results are doubtful; see the notes after them.", "electron_barrier_eV": 0.16, "hole_barrier_eV": 1.17, "hse06_band_gap_eV": 1.34, "interface_energy_J_per_m2": -0.9, "values_are": "means over the cells", "cells_without_a_result": 0, "barrier_standard_error_eV": 0.08, "barrier_standard_error_is": "from the 0.14 eV by which such a contact's cells usually scatter", "chemical_potentials_against_the_elements_eV": {"In": -0.38, "P": -0.38, "Sc": -0.43, "Zn": -0.43}, "cells": [{"contact_face": "(100)", "contact_strains_percent": [-0.9, -0.9], "area_angstrom2": 87.1, "formula": "In41P48Sc40Zn32", "electron_barrier_eV": 0.21, "hole_barrier_eV": 1.13, "interface_energy_J_per_m2": -0.72, "rough_electron_barriers_at_the_semiconductors_upper_and_lower_faces_from_the_field_in_its_middle_eV": [0.26, 0.16], "k_mesh": [4, 4, 1], "largest_force_eV_per_angstrom": 0.081, "relaxation_settled": true, "thickest_mixed_layer_angstrom": 1.4, "contact_atoms": 72, "contact_atoms_over_3.6_angstrom_from_the_semiconductors": 44, "structure_from_the_learned_potential": {"lattice_angstrom": [[4.174, 8.349, 0.0], [-8.349, 4.174, 0.0], [-2.903, -1.393, 40.928]], "species": ["Zn", "Zn", "Zn", "Zn", "Zn", "Zn", "Zn", "Zn", "Sc", "Sc", "Sc", "Sc", "Sc", "Sc", "Sc", "P", "P", "P", "P", "P", "P", "P", "Sc", "In", "In", "In", "In", "In", "P", "P", "P", "P", "P", "In", "In", "In", "In", "In", "P", "P", "P", "P", "P", "In", "In", "In", "In", "In", "P", "P", "P", "P", "P", "In", "In", "In", "In", "In", "P", "P", "P", "P", "P", "In", "In", "In", "In", "In", "P", "P", "P", "P", "P", "In", "In", "In", "In", "In", "P", "P", "P", "P", "P", "In", "In", "In", "In", "In", "P", "P", "P", "P", "P", "In", "In", "In", "In", "In", "Sc", "In", "P", "P", "P", "P", "P", "P", "Sc", "Sc", "Sc", "Sc", "Sc", "Sc", "Sc", "Zn", "Zn", "Zn", "Zn", "Zn", "Zn", "Zn", "Zn", "Sc", "Sc", "Sc", "Sc", "Sc", "Sc", "Sc", "Sc", "Zn", "Zn", "Zn", "Zn", "Zn", "Zn", "Zn", "Zn", "Sc", "Sc", "Sc", "Sc", "Sc", "Sc", "Sc", "Sc", "Zn", "Zn", "Zn", "Zn", "Zn", "Zn", "Zn", "Zn", "Sc", "Sc", "Sc", "Sc", "Sc", "Sc", "Sc", "Sc"], "cartesian_positions_angstrom": [[-4.917, 5.379, -15.568], [-3.919, 2.296, -15.515], [0.201, 0.178, -15.53], [-2.837, 9.561, -15.45], [-1.94, 6.366, -15.45], [2.34, 4.338, -15.478], [-0.989, 3.319, -15.408], [1.292, 7.512, -15.474], [-4.96, 10.561, -13.823], [0.198, 5.344, -13.776], [1.297, 2.308, -13.744], [-4.002, 7.422, -13.597], [-1.98, 1.284, -13.488], [-5.826, 3.389, -13.447], [-0.804, 8.534, -13.469], [0.242, 0.177, -13.164], [-1.906, 6.365, -12.825], [1.365, 7.293, -12.727], [-0.755, 3.325, -12.679], [-3.03, 9.585, -12.58], [-5.177, 5.695, -12.156], [-3.982, 2.087, -11.87], [-2.944, 4.377, -11.697], [-1.897, 10.319, -10.316], [1.543, 6.354, -10.24], [-1.221, 6.449, -10.232], [-6.807, 6.153, -10.227], [-1.328, 2.014, -10.195], [-2.138, 4.253, -9.054], [-6.236, 8.355, -8.982], [2.116, 8.357, -8.783], [-6.295, 4.052, -8.844], [-2.066, 8.346, -8.779], [0.025, 8.409, -7.306], [-4.169, 4.182, -7.443], [-4.224, 8.332, -7.411], [0.011, -0.083, -7.308], [0.022, 4.204, -7.452], [-4.161, 2.149, -5.892], [-4.175, 6.247, -5.937], [-4.179, 10.37, -5.873], [-0.001, 2.1, -5.952], [-0.005, 6.26, -5.922], [2.087, 6.262, -4.428], [-2.087, 2.087, -4.428], [-2.087, 6.262, -4.428], [-2.087, 10.436, -4.428], [-6.262, 6.262, -4.428], [2.087, 8.349, -2.952], [-2.087, 4.174, -2.952], [-2.087, 8.349, -2.952], [-6.262, 4.174, -2.952], [2.087, 4.174, -2.952], [-4.174, 8.349, -1.476], [0.0, 0.0, -1.476], [0.0, 4.174, -1.476], [0.0, 8.349, -1.476], [-4.174, 4.174, -1.476], [-4.174, 10.436, 0.0], [0.0, 2.087, 0.0], [0.0, 6.262, 0.0], [-4.174, 2.087, 0.0], [-4.174, 6.262, 0.0], [-2.087, 6.262, 1.476], [-2.087, 10.436, 1.476], [-6.262, 6.262, 1.476], [2.087, 6.262, 1.476], [-2.087, 2.087, 1.476], [-2.087, 8.349, 2.952], [-6.262, 4.174, 2.952], [2.087, 4.174, 2.952], [2.087, 8.349, 2.952], [-2.087, 4.174, 2.952], [0.0, 4.174, 4.428], [0.0, 8.349, 4.428], [-4.174, 4.174, 4.428], [-4.174, 8.349, 4.428], [0.0, 0.0, 4.428], [-0.004, 6.27, 5.932], [-4.103, 2.07, 5.882], [-4.194, 6.254, 5.911], [-4.201, 10.461, 5.938], [-0.017, 2.074, 5.922], [-6.284, 6.208, 7.382], [2.054, 6.249, 7.441], [-2.075, 2.084, 7.431], [-2.108, 6.185, 7.38], [-2.02, 10.486, 7.28], [-2.253, 8.385, 8.703], [-2.141, 4.132, 8.923], [2.042, 4.106, 8.878], [-6.074, 4.159, 8.898], [2.107, 8.385, 9.05], [-3.945, 11.567, 10.06], [-0.257, 8.421, 10.229], [0.005, 4.304, 10.38], [-4.253, 8.738, 10.338], [-4.108, 4.588, 10.646], [-1.703, 0.945, 11.701], [-1.485, 6.313, 11.702], [-3.998, 2.166, 11.849], [-7.758, 4.112, 12.444], [-5.787, 8.04, 12.67], [-0.656, 2.978, 12.728], [1.459, 7.218, 12.756], [-2.593, 9.076, 12.937], [-4.719, 10.278, 13.189], [-2.824, 3.86, 13.533], [-5.813, 2.984, 13.552], [0.464, 5.05, 13.628], [-3.707, 6.911, 13.473], [-0.359, 8.506, 13.737], [-6.904, 6.068, 13.694], [1.73, 7.184, 15.29], [-5.661, 8.242, 15.292], [-1.648, 6.105, 15.302], [-4.748, 5.04, 15.355], [-0.75, 2.8, 15.351], [-8.069, 3.979, 15.34], [-2.831, 9.14, 15.36], [-3.588, 1.998, 15.594], [0.489, 5.029, 16.95], [-6.877, 6.092, 16.978], [-3.725, 7.11, 17.06], [-2.625, 4.079, 17.053], [-1.628, 0.841, 17.136], [-4.762, 10.252, 17.062], [-5.836, 2.934, 16.931], [-0.569, 8.135, 16.998], [1.457, 7.074, 18.772], [-5.851, 8.166, 18.743], [-2.63, 9.233, 18.736], [-1.557, 6.099, 18.734], [-0.548, 2.991, 18.744], [-7.822, 3.994, 18.733], [-4.816, 4.995, 18.697], [-3.77, 1.949, 18.672], [0.458, 5.032, 20.451], [-6.848, 6.082, 20.435], [-3.712, 7.118, 20.365], [-2.677, 4.0, 20.407], [-1.628, 0.865, 20.389], [-4.749, 10.26, 20.407], [-5.808, 2.947, 20.438], [-0.581, 8.19, 20.43], [1.526, 7.144, 22.072], [-5.743, 8.166, 22.1], [-2.717, 9.168, 22.125], [-1.669, 6.097, 22.101], [-0.611, 2.933, 22.108], [-7.926, 4.008, 22.132], [-4.738, 5.076, 22.089], [-3.685, 1.913, 22.081], [0.458, 5.029, 23.746], [-6.833, 6.106, 23.819], [-3.712, 7.094, 23.871], [-2.694, 3.987, 23.828], [-1.652, 0.89, 23.807], [-4.77, 10.258, 23.842], [-5.798, 2.951, 23.738], [-0.582, 8.178, 23.8]]}, "structure_relaxed_in_r2scan": {"lattice_angstrom": [[4.174, 8.349, 0.0], [-8.349, 4.174, 0.0], [-2.892, -1.405, 40.926]], "species": ["Zn", "Zn", "Zn", "Zn", "Zn", "Zn", "Zn", "Zn", "Sc", "Sc", "Sc", "Sc", "Sc", "Sc", "Sc", "P", "P", "P", "P", "P", "P", "P", "Sc", "In", "In", "In", "In", "In", "P", "P", "P", "P", "P", "In", "In", "In", "In", "In", "P", "P", "P", "P", "P", "In", "In", "In", "In", "In", "P", "P", "P", "P", "P", "In", "In", "In", "In", "In", "P", "P", "P", "P", "P", "In", "In", "In", "In", "In", "P", "P", "P", "P", "P", "In", "In", "In", "In", "In", "P", "P", "P", "P", "P", "In", "In", "In", "In", "In", "P", "P", "P", "P", "P", "In", "In", "In", "In", "In", "Sc", "In", "P", "P", "P", "P", "P", "P", "Sc", "Sc", "Sc", "Sc", "Sc", "Sc", "Sc", "Zn", "Zn", "Zn", "Zn", "Zn", "Zn", "Zn", "Zn", "Sc", "Sc", "Sc", "Sc", "Sc", "Sc", "Sc", "Sc", "Zn", "Zn", "Zn", "Zn", "Zn", "Zn", "Zn", "Zn", "Sc", "Sc", "Sc", "Sc", "Sc", "Sc", "Sc", "Sc", "Zn", "Zn", "Zn", "Zn", "Zn", "Zn", "Zn", "Zn", "Sc", "Sc", "Sc", "Sc", "Sc", "Sc", "Sc", "Sc"], "cartesian_positions_angstrom": [[-4.931, 5.392, -15.582], [-3.913, 2.303, -15.518], [0.183, 0.178, -15.466], [-2.875, 9.563, -15.475], [-1.982, 6.364, -15.44], [2.349, 4.343, -15.442], [-1.036, 3.304, -15.383], [1.298, 7.528, -15.485], [-4.974, 10.574, -13.814], [0.196, 5.364, -13.827], [1.284, 2.296, -13.763], [-4.013, 7.441, -13.572], [-1.988, 1.282, -13.44], [-5.842, 3.393, -13.442], [-0.837, 8.525, -13.492], [0.226, 0.178, -13.085], [-1.91, 6.373, -12.806], [1.341, 7.293, -12.721], [-0.784, 3.358, -12.74], [-3.028, 9.598, -12.563], [-5.185, 5.68, -12.172], [-4.008, 2.071, -11.917], [-2.95, 4.369, -11.72], [-1.906, 10.313, -10.321], [1.512, 6.372, -10.232], [-1.247, 6.45, -10.182], [-6.774, 6.139, -10.202], [-1.24, 2.028, -10.19], [-2.138, 4.23, -9.055], [-6.22, 8.365, -8.992], [2.117, 8.382, -8.796], [-6.278, 4.036, -8.829], [-2.065, 8.359, -8.754], [0.037, 8.412, -7.309], [-4.162, 4.171, -7.437], [-4.226, 8.334, -7.406], [0.009, -0.086, -7.324], [0.036, 4.199, -7.47], [-4.161, 2.144, -5.874], [-4.176, 6.246, -5.929], [-4.178, 10.375, -5.865], [0.002, 2.098, -5.946], [-0.002, 6.255, -5.92], [2.087, 6.262, -4.428], [-2.087, 2.087, -4.428], [-2.087, 6.262, -4.428], [-2.087, 10.436, -4.428], [-6.262, 6.262, -4.428], [2.087, 8.349, -2.952], [-2.087, 4.174, -2.952], [-2.087, 8.349, -2.952], [-6.262, 4.174, -2.952], [2.087, 4.174, -2.952], [-4.174, 8.349, -1.476], [0.0, 0.0, -1.476], [0.0, 4.174, -1.476], [0.0, 8.349, -1.476], [-4.174, 4.174, -1.476], [-4.174, 10.436, 0.0], [0.0, 2.087, 0.0], [0.0, 6.262, 0.0], [-4.174, 2.087, 0.0], [-4.174, 6.262, 0.0], [-2.087, 6.262, 1.476], [-2.087, 10.436, 1.476], [-6.262, 6.262, 1.476], [2.087, 6.262, 1.476], [-2.087, 2.087, 1.476], [-2.087, 8.349, 2.952], [-6.262, 4.174, 2.952], [2.087, 4.174, 2.952], [2.087, 8.349, 2.952], [-2.087, 4.174, 2.952], [0.0, 4.174, 4.428], [0.0, 8.349, 4.428], [-4.174, 4.174, 4.428], [-4.174, 8.349, 4.428], [0.0, 0.0, 4.428], [-0.001, 6.268, 5.916], [-4.094, 2.076, 5.87], [-4.188, 6.254, 5.905], [-4.195, 10.466, 5.93], [-0.015, 2.081, 5.912], [-6.289, 6.218, 7.389], [2.054, 6.247, 7.446], [-2.069, 2.1, 7.448], [-2.099, 6.194, 7.39], [-2.004, 10.504, 7.286], [-2.201, 8.399, 8.698], [-2.14, 4.156, 8.936], [2.06, 4.112, 8.881], [-6.074, 4.171, 8.898], [2.127, 8.39, 9.04], [-3.943, 11.523, 10.042], [-0.211, 8.421, 10.248], [0.018, 4.354, 10.384], [-4.2, 8.699, 10.359], [-4.129, 4.654, 10.668], [-1.713, 0.924, 11.729], [-1.456, 6.336, 11.73], [-4.0, 2.2, 11.848], [-7.798, 4.095, 12.43], [-5.818, 8.036, 12.667], [-0.675, 2.972, 12.754], [1.452, 7.207, 12.786], [-2.612, 9.066, 12.87], [-4.735, 10.258, 13.217], [-2.856, 3.832, 13.53], [-5.846, 2.967, 13.529], [0.456, 5.038, 13.62], [-3.735, 6.898, 13.441], [-0.356, 8.523, 13.686], [-6.923, 6.045, 13.675], [1.745, 7.198, 15.26], [-5.654, 8.212, 15.274], [-1.695, 6.084, 15.295], [-4.713, 5.042, 15.354], [-0.767, 2.815, 15.336], [-8.089, 3.97, 15.35], [-2.842, 9.107, 15.304], [-3.601, 2.0, 15.596], [0.485, 5.027, 16.944], [-6.878, 6.086, 16.969], [-3.739, 7.111, 17.056], [-2.623, 4.07, 17.075], [-1.638, 0.847, 17.133], [-4.776, 10.243, 17.039], [-5.843, 2.936, 16.924], [-0.569, 8.12, 16.989], [1.45, 7.056, 18.79], [-5.875, 8.167, 18.731], [-2.618, 9.241, 18.749], [-1.53, 6.095, 18.725], [-0.531, 3.002, 18.743], [-7.817, 3.987, 18.701], [-4.838, 4.97, 18.671], [-3.8, 1.949, 18.634], [0.451, 5.023, 20.473], [-6.847, 6.068, 20.427], [-3.707, 7.117, 20.353], [-2.682, 3.991, 20.398], [-1.627, 0.871, 20.386], [-4.738, 10.258, 20.408], [-5.812, 2.944, 20.426], [-0.582, 8.202, 20.42], [1.533, 7.152, 22.034], [-5.716, 8.147, 22.113], [-2.727, 9.144, 22.124], [-1.69, 6.105, 22.117], [-0.621, 2.914, 22.108], [-7.939, 4.006, 22.164], [-4.73, 5.091, 22.104], [-3.676, 1.907, 22.084], [0.456, 5.024, 23.756], [-6.838, 6.104, 23.807], [-3.714, 7.091, 23.87], [-2.694, 3.982, 23.834], [-1.66, 0.888, 23.808], [-4.768, 10.248, 23.838], [-5.797, 2.948, 23.728], [-0.579, 8.177, 23.793]]}}, {"contact_face": "(110)", "contact_strains_percent": [-0.9, -6.6], "area_angstrom2": 87.1, "formula": "In40P47Sc37Zn30", "electron_barrier_eV": 0.15, "hole_barrier_eV": 1.18, "interface_energy_J_per_m2": -0.88, "rough_electron_barriers_at_the_semiconductors_upper_and_lower_faces_from_the_field_in_its_middle_eV": [-0.03, 0.33], "k_mesh": [4, 4, 1], "largest_force_eV_per_angstrom": 0.049, "relaxation_settled": true, "thickest_mixed_layer_angstrom": 3.1, "contact_atoms": 67, "contact_atoms_over_3.6_angstrom_from_the_semiconductors": 30, "structure_from_the_learned_potential": {"lattice_angstrom": [[4.174, 8.349, 0.0], [-8.349, 4.174, 0.0], [0.638, 1.742, 38.737]], "species": ["Zn", "Zn", "Sc", "Zn", "Zn", "Zn", "Sc", "Sc", "Sc", "Zn", "Sc", "Sc", "P", "P", "Sc", "Zn", "Sc", "P", "Sc", "P", "Sc", "P", "P", "In", "Sc", "Sc", "In", "In", "In", "In", "P", "P", "P", "P", "P", "In", "In", "In", "In", "In", "P", "P", "P", "P", "P", "In", "In", "In", "In", "In", "P", "P", "P", "P", "P", "In", "In", "In", "In", "In", "P", "P", "P", "P", "P", "In", "In", "In", "In", "In", "P", "P", "P", "P", "P", "In", "In", "In", "In", "In", "P", "P", "P", "P", "P", "In", "In", "In", "In", "In", "P", "P", "P", "P", "P", "In", "In", "In", "In", "In", "Sc", "P", "P", "Sc", "P", "Sc", "Sc", "Zn", "Sc", "Sc", "Zn", "Zn", "Zn", "Sc", "P", "P", "P", "Zn", "Sc", "Sc", "Zn", "Zn", "Sc", "Sc", "Zn", "Sc", "Sc", "Zn", "Zn", "Zn", "Sc", "Zn", "Sc", "Zn", "Sc", "Zn", "Sc", "Zn", "Sc", "Zn", "Sc", "Zn", "Sc", "Zn", "Sc", "Zn", "Sc", "Zn", "Sc", "Zn", "Sc", "Zn", "Sc", "Zn"], "cartesian_positions_angstrom": [[-3.821, 2.789, -15.666], [-4.523, 8.624, -15.677], [-6.787, 7.042, -15.524], [-1.753, 7.077, -15.497], [-6.523, 4.242, -15.489], [-1.049, 1.447, -15.423], [-1.262, 4.154, -15.155], [3.528, 7.162, -15.059], [0.682, 8.5, -15.084], [1.257, 5.67, -15.283], [-4.044, 5.382, -14.742], [-2.108, 9.916, -14.248], [-3.494, 7.672, -13.813], [0.698, 3.78, -13.341], [-3.152, 2.528, -12.934], [2.166, 7.903, -12.739], [-0.279, 6.443, -12.922], [-5.376, 4.028, -12.941], [-7.675, 5.274, -12.893], [-2.168, 4.794, -12.723], [-5.407, 8.997, -12.753], [-3.947, 11.042, -12.521], [-0.478, 8.923, -12.466], [-4.164, 6.136, -11.629], [-0.347, 4.0, -10.956], [-1.908, 10.645, -10.96], [-1.638, 1.493, -10.496], [1.456, 6.412, -10.383], [-6.682, 6.095, -10.102], [-1.711, 6.484, -10.026], [1.972, 4.224, -8.955], [-2.011, 4.025, -8.923], [-2.112, 8.727, -8.954], [-6.213, 3.95, -8.887], [2.064, 8.198, -8.687], [-0.109, 8.453, -7.354], [-4.134, 4.176, -7.435], [-4.187, 8.374, -7.49], [0.082, -0.107, -7.341], [-0.023, 4.173, -7.304], [-4.163, 2.151, -5.875], [-4.164, 6.282, -5.984], [-4.183, 10.359, -5.877], [0.011, 2.035, -5.914], [-0.018, 6.31, -5.916], [2.087, 6.262, -4.428], [-2.087, 2.087, -4.428], [-2.087, 6.262, -4.428], [-2.087, 10.436, -4.428], [-6.262, 6.262, -4.428], [2.087, 8.349, -2.952], [-2.087, 4.174, -2.952], [-2.087, 8.349, -2.952], [-6.262, 4.174, -2.952], [2.087, 4.174, -2.952], [-4.174, 8.349, -1.476], [0.0, 0.0, -1.476], [0.0, 4.174, -1.476], [0.0, 8.349, -1.476], [-4.174, 4.174, -1.476], [-4.174, 10.436, 0.0], [0.0, 2.087, 0.0], [0.0, 6.262, 0.0], [-4.174, 2.087, 0.0], [-4.174, 6.262, 0.0], [-2.087, 6.262, 1.476], [-2.087, 10.436, 1.476], [-6.262, 6.262, 1.476], [2.087, 6.262, 1.476], [-2.087, 2.087, 1.476], [-2.087, 8.349, 2.952], [-6.262, 4.174, 2.952], [2.087, 4.174, 2.952], [2.087, 8.349, 2.952], [-2.087, 4.174, 2.952], [0.0, 4.174, 4.428], [0.0, 8.349, 4.428], [-4.174, 4.174, 4.428], [-4.174, 8.349, 4.428], [0.0, 0.0, 4.428], [0.012, 6.25, 5.922], [-4.198, 2.102, 5.905], [-4.18, 6.262, 5.909], [-4.19, 10.445, 5.955], [0.049, 2.069, 5.915], [-6.226, 6.182, 7.4], [2.068, 6.258, 7.439], [-2.07, 2.052, 7.302], [-2.094, 6.368, 7.352], [-2.092, 10.491, 7.407], [-2.167, 4.201, 8.652], [1.94, 8.394, 8.842], [-2.041, 8.434, 8.886], [-6.167, 8.216, 8.972], [-6.24, 4.156, 9.174], [-0.154, 4.326, 10.11], [3.899, 8.142, 10.404], [-3.98, 8.642, 10.521], [-0.072, 8.666, 10.571], [-3.763, 3.801, 10.583], [-6.299, 6.249, 10.861], [0.275, 6.326, 11.474], [-0.547, 2.202, 11.583], [-2.094, 10.867, 11.697], [-3.802, 6.197, 11.699], [2.717, 6.187, 12.355], [-2.924, 2.046, 12.996], [-5.412, 5.107, 13.256], [-8.097, 4.63, 13.491], [-4.032, 7.739, 13.764], [-0.514, 3.339, 13.694], [-1.179, 8.904, 13.687], [-2.821, 4.962, 13.761], [-0.113, 6.155, 13.942], [-3.425, 10.368, 13.916], [1.848, 4.378, 13.933], [1.882, 8.107, 14.023], [-5.135, 3.002, 14.435], [2.964, 6.386, 15.66], [1.235, 2.745, 15.836], [-2.113, 6.747, 15.984], [-1.18, 1.128, 15.985], [-4.541, 5.262, 16.086], [-1.735, 3.894, 16.086], [-7.072, 3.991, 16.236], [0.399, 8.272, 16.158], [-2.385, 9.535, 16.203], [-4.095, 2.567, 16.607], [0.58, 5.408, 16.582], [-4.73, 8.019, 16.529], [-2.703, 1.815, 18.801], [-0.269, 3.353, 18.412], [-0.756, 6.15, 18.724], [1.808, 7.345, 18.369], [-5.636, 3.323, 18.783], [-3.125, 4.569, 18.424], [-3.367, 7.391, 18.66], [-0.945, 8.911, 18.508], [-0.004, 0.558, 18.541], [-5.917, 6.103, 18.371], [2.138, 4.623, 18.803], [-3.943, 10.296, 18.312], [0.368, 8.132, 21.078], [-1.412, 1.242, 21.31], [-1.708, 3.971, 20.875], [0.675, 5.377, 21.081], [-2.436, 9.527, 20.786], [-4.292, 2.647, 21.388], [-4.502, 5.396, 20.845], [-2.127, 6.787, 21.37], [3.181, 6.89, 20.861], [-6.751, 3.863, 21.549], [1.034, 2.471, 20.948], [-4.684, 8.091, 21.142]]}, "structure_relaxed_in_r2scan": {"lattice_angstrom": [[4.174, 8.349, 0.0], [-8.349, 4.174, 0.0], [0.722, 1.816, 38.847]], "species": ["Zn", "Zn", "Sc", "Zn", "Zn", "Zn", "Sc", "Sc", "Sc", "Zn", "Sc", "Sc", "P", "P", "Sc", "Zn", "Sc", "P", "Sc", "P", "Sc", "P", "P", "In", "Sc", "Sc", "In", "In", "In", "In", "P", "P", "P", "P", "P", "In", "In", "In", "In", "In", "P", "P", "P", "P", "P", "In", "In", "In", "In", "In", "P", "P", "P", "P", "P", "In", "In", "In", "In", "In", "P", "P", "P", "P", "P", "In", "In", "In", "In", "In", "P", "P", "P", "P", "P", "In", "In", "In", "In", "In", "P", "P", "P", "P", "P", "In", "In", "In", "In", "In", "P", "P", "P", "P", "P", "In", "In", "In", "In", "In", "Sc", "P", "P", "Sc", "P", "Sc", "Sc", "Zn", "Sc", "Sc", "Zn", "Zn", "Zn", "Sc", "P", "P", "P", "Zn", "Sc", "Sc", "Zn", "Zn", "Sc", "Sc", "Zn", "Sc", "Sc", "Zn", "Zn", "Zn", "Sc", "Zn", "Sc", "Zn", "Sc", "Zn", "Sc", "Zn", "Sc", "Zn", "Sc", "Zn", "Sc", "Zn", "Sc", "Zn", "Sc", "Zn", "Sc", "Zn", "Sc", "Zn", "Sc", "Zn"], "cartesian_positions_angstrom": [[-3.824, 2.769, -15.711], [-4.629, 8.678, -15.738], [-6.835, 7.033, -15.58], [-1.741, 7.031, -15.502], [-6.631, 4.274, -15.67], [-1.064, 1.435, -15.625], [-1.303, 4.154, -15.267], [3.516, 7.172, -15.026], [0.678, 8.5, -15.067], [1.246, 5.702, -15.469], [-4.202, 5.307, -14.666], [-2.077, 9.992, -14.282], [-3.495, 7.688, -13.97], [0.652, 3.687, -13.38], [-3.18, 2.548, -12.908], [2.216, 7.968, -12.71], [-0.119, 6.356, -12.93], [-5.277, 4.033, -12.612], [-7.579, 5.222, -12.928], [-2.099, 4.814, -12.881], [-5.439, 8.962, -12.851], [-3.904, 10.998, -12.547], [-0.443, 8.854, -12.523], [-4.066, 6.234, -11.576], [-0.394, 3.971, -11.02], [-1.875, 10.578, -10.924], [-1.921, 1.661, -10.353], [1.577, 6.341, -10.368], [-6.74, 6.123, -10.162], [-1.59, 6.556, -10.095], [1.994, 4.196, -8.901], [-2.012, 4.093, -8.902], [-2.069, 8.711, -8.898], [-6.231, 3.992, -8.908], [2.054, 8.18, -8.68], [-0.083, 8.446, -7.307], [-4.16, 4.189, -7.452], [-4.164, 8.365, -7.472], [0.088, -0.1, -7.359], [-0.015, 4.178, -7.299], [-4.163, 2.171, -5.864], [-4.168, 6.279, -5.958], [-4.178, 10.373, -5.872], [0.007, 2.035, -5.906], [-0.018, 6.304, -5.882], [2.087, 6.262, -4.428], [-2.087, 2.087, -4.428], [-2.087, 6.262, -4.428], [-2.087, 10.436, -4.428], [-6.262, 6.262, -4.428], [2.087, 8.349, -2.952], [-2.087, 4.174, -2.952], [-2.087, 8.349, -2.952], [-6.262, 4.174, -2.952], [2.087, 4.174, -2.952], [-4.174, 8.349, -1.476], [0.0, 0.0, -1.476], [0.0, 4.174, -1.476], [0.0, 8.349, -1.476], [-4.174, 4.174, -1.476], [-4.174, 10.436, 0.0], [0.0, 2.087, 0.0], [0.0, 6.262, 0.0], [-4.174, 2.087, 0.0], [-4.174, 6.262, 0.0], [-2.087, 6.262, 1.476], [-2.087, 10.436, 1.476], [-6.262, 6.262, 1.476], [2.087, 6.262, 1.476], [-2.087, 2.087, 1.476], [-2.087, 8.349, 2.952], [-6.262, 4.174, 2.952], [2.087, 4.174, 2.952], [2.087, 8.349, 2.952], [-2.087, 4.174, 2.952], [0.0, 4.174, 4.428], [0.0, 8.349, 4.428], [-4.174, 4.174, 4.428], [-4.174, 8.349, 4.428], [0.0, 0.0, 4.428], [0.021, 6.251, 5.906], [-4.19, 2.103, 5.898], [-4.183, 6.263, 5.891], [-4.191, 10.447, 5.949], [0.063, 2.072, 5.906], [-6.216, 6.201, 7.418], [2.065, 6.259, 7.453], [-2.052, 2.036, 7.307], [-2.091, 6.363, 7.332], [-2.087, 10.506, 7.411], [-2.154, 4.202, 8.631], [1.95, 8.385, 8.847], [-2.036, 8.419, 8.838], [-6.164, 8.232, 8.988], [-6.218, 4.189, 9.165], [-0.162, 4.347, 10.123], [3.944, 8.136, 10.385], [-3.93, 8.633, 10.509], [-0.1, 8.691, 10.543], [-3.754, 3.817, 10.57], [-6.33, 6.326, 10.933], [0.21, 6.372, 11.477], [-0.58, 2.188, 11.56], [-2.057, 10.934, 11.709], [-3.816, 6.193, 11.726], [2.673, 6.16, 12.258], [-2.94, 2.008, 12.917], [-5.455, 5.162, 13.304], [-8.126, 4.591, 13.461], [-4.068, 7.729, 13.751], [-0.553, 3.33, 13.635], [-1.159, 8.93, 13.672], [-2.841, 4.901, 13.758], [-0.121, 6.113, 13.961], [-3.451, 10.322, 13.872], [1.794, 4.315, 13.694], [1.873, 8.065, 13.988], [-5.1, 3.012, 14.397], [2.922, 6.299, 15.587], [1.268, 2.786, 15.709], [-2.076, 6.668, 16.111], [-1.142, 1.079, 15.953], [-4.538, 5.278, 16.07], [-1.75, 3.814, 16.055], [-7.036, 3.965, 16.268], [0.427, 8.279, 16.148], [-2.4, 9.513, 16.172], [-4.17, 2.582, 16.63], [0.521, 5.402, 16.598], [-4.71, 7.988, 16.564], [-2.712, 1.835, 18.808], [-0.278, 3.398, 18.381], [-0.745, 6.178, 18.821], [1.795, 7.349, 18.386], [-5.646, 3.328, 18.892], [-3.128, 4.607, 18.415], [-3.364, 7.441, 18.766], [-0.977, 8.936, 18.52], [-0.025, 0.576, 18.496], [-5.902, 6.106, 18.338], [2.135, 4.646, 18.774], [-3.928, 10.318, 18.285], [0.358, 8.151, 21.098], [-1.404, 1.246, 21.405], [-1.725, 3.989, 20.833], [0.693, 5.38, 21.097], [-2.433, 9.541, 20.899], [-4.264, 2.654, 21.502], [-4.496, 5.375, 20.884], [-2.16, 6.807, 21.432], [3.177, 6.872, 20.823], [-6.78, 3.917, 21.597], [1.027, 2.513, 20.832], [-4.712, 8.068, 21.183]]}}, {"contact_face": "(100)", "contact_strains_percent": [-6.6, -6.6], "area_angstrom2": 87.1, "formula": "In40P45Sc47Zn36", "electron_barrier_eV": 0.13, "hole_barrier_eV": 1.21, "interface_energy_J_per_m2": -1.1, "rough_electron_barriers_at_the_semiconductors_upper_and_lower_faces_from_the_field_in_its_middle_eV": [-0.01, 0.26], "k_mesh": [4, 4, 1], "largest_force_eV_per_angstrom": 0.071, "relaxation_settled": true, "thickest_mixed_layer_angstrom": 5.0, "contact_atoms": 83, "contact_atoms_over_3.6_angstrom_from_the_semiconductors": 44, "structure_from_the_learned_potential": {"lattice_angstrom": [[4.174, 8.349, 0.0], [-8.349, 4.174, 0.0], [-1.725, 2.168, 41.832]], "species": ["Zn", "Zn", "Zn", "Zn", "Zn", "Zn", "Zn", "Zn", "In", "Zn", "Sc", "Sc", "Sc", "Sc", "Sc", "Sc", "P", "In", "P", "P", "P", "Sc", "In", "In", "Sc", "Sc", "Sc", "In", "P", "P", "P", "P", "P", "In", "In", "In", "In", "In", "P", "P", "P", "P", "P", "In", "In", "In", "In", "In", "P", "P", "P", "P", "P", "In", "In", "In", "In", "In", "P", "P", "P", "P", "P", "In", "In", "In", "In", "In", "P", "P", "P", "P", "P", "In", "In", "In", "In", "In", "P", "P", "P", "P", "P", "In", "In", "In", "In", "In", "P", "P", "P", "P", "P", "In", "In", "In", "Sc", "Sc", "In", "In", "Sc", "P", "P", "P", "P", "P", "Sc", "Sc", "Sc", "Sc", "Sc", "Sc", "Sc", "P", "Zn", "Zn", "Zn", "Zn", "Zn", "Zn", "Zn", "Zn", "Zn", "Sc", "Sc", "Sc", "Sc", "Sc", "Sc", "Sc", "Sc", "Sc", "Zn", "Zn", "Zn", "Zn", "Zn", "Zn", "Zn", "Zn", "Zn", "Sc", "Sc", "Sc", "Sc", "Sc", "Sc", "Sc", "Sc", "Sc", "Zn", "Zn", "Zn", "Zn", "Zn", "Zn", "Zn", "Zn", "Zn", "Sc", "Sc", "Sc", "Sc", "Sc", "Sc", "Sc", "Sc", "Sc"], "cartesian_positions_angstrom": [[2.448, 10.499, -15.235], [-0.57, 12.17, -15.313], [-3.553, 6.393, -15.266], [1.063, 7.587, -15.263], [-2.333, 9.059, -15.124], [-0.462, 4.707, -15.207], [-3.377, 13.483, -15.202], [-4.826, 10.283, -15.164], [-6.104, 7.664, -15.18], [-2.689, 11.269, -13.907], [0.011, 9.91, -13.832], [3.05, 8.354, -13.294], [-1.222, 7.02, -13.71], [-2.603, 4.243, -13.312], [-5.553, 5.468, -13.171], [1.38, 5.528, -13.163], [-4.544, 10.105, -12.227], [-0.044, 2.781, -12.929], [-0.462, 11.491, -11.884], [0.649, 8.064, -12.114], [-3.184, 6.572, -12.162], [-2.169, 9.192, -11.484], [-3.397, 12.755, -11.009], [-5.977, 7.588, -11.096], [2.05, 6.662, -10.318], [1.63, 10.188, -10.707], [-4.287, 5.045, -10.227], [-1.013, 5.87, -10.492], [-2.026, 8.168, -9.1], [-2.189, 3.933, -9.042], [2.141, 8.608, -8.748], [-6.274, 4.518, -8.735], [2.106, 4.567, -8.811], [-0.053, 8.298, -7.466], [-4.158, 4.083, -7.256], [-4.085, 8.316, -7.503], [0.016, 0.024, -7.265], [-0.049, 4.151, -7.447], [-4.187, 1.987, -5.892], [-4.162, 6.267, -5.926], [-4.144, 10.379, -5.928], [-0.005, 2.14, -5.873], [-0.022, 6.24, -5.938], [2.087, 6.262, -4.428], [-2.087, 2.087, -4.428], [-2.087, 6.262, -4.428], [-2.087, 10.436, -4.428], [-6.262, 6.262, -4.428], [2.087, 8.349, -2.952], [-2.087, 4.174, -2.952], [-2.087, 8.349, -2.952], [-6.262, 4.174, -2.952], [2.087, 4.174, -2.952], [-4.174, 8.349, -1.476], [0.0, 0.0, -1.476], [0.0, 4.174, -1.476], [0.0, 8.349, -1.476], [-4.174, 4.174, -1.476], [-4.174, 10.436, 0.0], [0.0, 2.087, 0.0], [0.0, 6.262, 0.0], [-4.174, 2.087, 0.0], [-4.174, 6.262, 0.0], [-2.087, 6.262, 1.476], [-2.087, 10.436, 1.476], [-6.262, 6.262, 1.476], [2.087, 6.262, 1.476], [-2.087, 2.087, 1.476], [-2.087, 8.349, 2.952], [-6.262, 4.174, 2.952], [2.087, 4.174, 2.952], [2.087, 8.349, 2.952], [-2.087, 4.174, 2.952], [0.0, 4.174, 4.428], [0.0, 8.349, 4.428], [-4.174, 4.174, 4.428], [-4.174, 8.349, 4.428], [0.0, 0.0, 4.428], [-0.044, 6.27, 5.939], [-4.213, 2.074, 5.96], [-4.164, 6.28, 5.899], [-4.131, 10.428, 5.938], [-0.028, 2.078, 5.875], [-6.288, 6.235, 7.276], [2.083, 6.291, 7.326], [-2.09, 2.003, 7.37], [-2.135, 6.364, 7.436], [-2.088, 10.424, 7.518], [2.367, 8.304, 8.845], [-2.061, 4.158, 8.751], [2.076, 4.144, 8.822], [-6.172, 4.297, 8.952], [-2.245, 8.345, 9.155], [-4.415, 9.507, 10.291], [-4.007, 3.548, 10.229], [-0.041, 4.402, 10.234], [-4.03, 12.377, 10.525], [-5.714, 6.455, 10.686], [1.355, 8.225, 11.208], [-1.059, 9.708, 11.394], [-2.202, 7.066, 11.476], [0.204, 2.218, 11.568], [-3.856, 5.246, 12.109], [-4.803, 8.113, 12.527], [0.086, 5.787, 12.488], [-3.482, 11.574, 13.02], [2.59, 6.36, 13.419], [-5.228, 3.676, 13.588], [1.192, 3.57, 13.583], [-0.812, 1.086, 13.623], [-0.051, 8.172, 13.789], [-1.951, 4.665, 13.746], [-2.907, 9.206, 13.839], [-3.048, 2.322, 14.431], [-3.564, 11.569, 15.467], [-2.279, 6.962, 15.47], [0.323, 5.713, 15.47], [-6.467, 5.658, 15.584], [-5.041, 8.204, 15.404], [-0.798, 2.972, 15.65], [1.924, 8.41, 15.668], [-0.941, 10.04, 15.705], [-3.758, 4.363, 15.871], [-1.546, 5.049, 17.525], [1.203, 3.64, 17.306], [-4.362, 6.425, 17.421], [-2.94, 2.189, 17.428], [-0.195, 0.83, 17.533], [-5.858, 3.647, 17.592], [-0.232, 7.748, 17.41], [2.614, 6.32, 17.089], [-2.999, 9.181, 17.25], [-2.31, 7.184, 19.24], [0.646, 5.717, 19.236], [-5.099, 8.569, 19.195], [-3.655, 4.33, 19.223], [-0.823, 2.954, 19.277], [-6.468, 5.852, 19.246], [-0.932, 9.796, 19.2], [1.884, 8.322, 19.215], [-3.847, 11.128, 19.193], [-1.594, 5.034, 21.053], [1.211, 3.629, 21.131], [-4.377, 6.401, 21.049], [-3.001, 2.209, 20.956], [-0.175, 0.783, 21.032], [-5.804, 3.609, 20.942], [-0.21, 7.8, 21.093], [2.611, 6.388, 21.175], [-2.988, 9.221, 21.078], [-2.37, 7.18, 22.902], [0.466, 5.754, 22.831], [-4.948, 8.413, 22.942], [-3.8, 4.255, 22.861], [-0.954, 2.789, 22.818], [-6.432, 5.6, 22.913], [-0.907, 9.954, 22.914], [1.905, 8.594, 22.887], [-3.557, 11.335, 22.961], [-1.629, 4.971, 24.477], [1.149, 3.629, 24.533], [-4.353, 6.395, 24.851], [-2.946, 2.214, 24.77], [-0.206, 0.859, 24.904], [-5.737, 3.609, 24.849], [-0.224, 7.775, 24.685], [2.596, 6.422, 24.545], [-2.985, 9.214, 24.89]]}, "structure_relaxed_in_r2scan": {"lattice_angstrom": [[4.174, 8.349, 0.0], [-8.349, 4.174, 0.0], [-1.771, 2.162, 41.954]], "species": ["Zn", "Zn", "Zn", "Zn", "Zn", "Zn", "Zn", "Zn", "In", "Zn", "Sc", "Sc", "Sc", "Sc", "Sc", "Sc", "P", "In", "P", "P", "P", "Sc", "In", "In", "Sc", "Sc", "Sc", "In", "P", "P", "P", "P", "P", "In", "In", "In", "In", "In", "P", "P", "P", "P", "P", "In", "In", "In", "In", "In", "P", "P", "P", "P", "P", "In", "In", "In", "In", "In", "P", "P", "P", "P", "P", "In", "In", "In", "In", "In", "P", "P", "P", "P", "P", "In", "In", "In", "In", "In", "P", "P", "P", "P", "P", "In", "In", "In", "In", "In", "P", "P", "P", "P", "P", "In", "In", "In", "Sc", "Sc", "In", "In", "Sc", "P", "P", "P", "P", "P", "Sc", "Sc", "Sc", "Sc", "Sc", "Sc", "Sc", "P", "Zn", "Zn", "Zn", "Zn", "Zn", "Zn", "Zn", "Zn", "Zn", "Sc", "Sc", "Sc", "Sc", "Sc", "Sc", "Sc", "Sc", "Sc", "Zn", "Zn", "Zn", "Zn", "Zn", "Zn", "Zn", "Zn", "Zn", "Sc", "Sc", "Sc", "Sc", "Sc", "Sc", "Sc", "Sc", "Sc", "Zn", "Zn", "Zn", "Zn", "Zn", "Zn", "Zn", "Zn", "Zn", "Sc", "Sc", "Sc", "Sc", "Sc", "Sc", "Sc", "Sc", "Sc"], "cartesian_positions_angstrom": [[2.388, 10.483, -15.252], [-0.509, 12.185, -15.349], [-3.461, 6.354, -15.318], [1.068, 7.647, -15.223], [-2.243, 9.041, -15.226], [-0.485, 4.944, -15.191], [-3.259, 13.402, -15.275], [-4.761, 10.377, -15.3], [-5.952, 7.663, -15.217], [-2.661, 11.052, -13.823], [0.023, 9.971, -13.792], [3.302, 8.393, -13.256], [-1.339, 7.202, -13.407], [-2.558, 4.281, -13.344], [-5.549, 5.283, -13.154], [1.536, 5.591, -13.308], [-4.526, 10.129, -12.181], [0.065, 2.9, -13.223], [-0.194, 11.5, -11.809], [0.903, 8.052, -12.346], [-3.324, 6.473, -12.073], [-2.315, 10.352, -10.816], [-3.423, 13.361, -10.906], [-5.975, 7.655, -11.27], [1.936, 6.62, -10.346], [1.85, 10.235, -10.723], [-4.394, 5.022, -10.176], [-1.206, 6.128, -10.292], [-2.041, 8.353, -9.052], [-2.18, 3.993, -9.004], [2.074, 8.586, -8.768], [-6.341, 3.85, -8.857], [2.099, 4.44, -8.883], [-0.07, 8.32, -7.432], [-4.178, 4.062, -7.252], [-4.1, 8.351, -7.508], [-0.029, -0.035, -7.31], [-0.038, 4.122, -7.467], [-4.183, 1.996, -5.851], [-4.178, 6.267, -5.947], [-4.171, 10.372, -5.892], [0.005, 2.091, -5.901], [-0.021, 6.223, -5.939], [2.087, 6.262, -4.428], [-2.087, 2.087, -4.428], [-2.087, 6.262, -4.428], [-2.087, 10.436, -4.428], [-6.262, 6.262, -4.428], [2.087, 8.349, -2.952], [-2.087, 4.174, -2.952], [-2.087, 8.349, -2.952], [-6.262, 4.174, -2.952], [2.087, 4.174, -2.952], [-4.174, 8.349, -1.476], [0.0, 0.0, -1.476], [0.0, 4.174, -1.476], [0.0, 8.349, -1.476], [-4.174, 4.174, -1.476], [-4.174, 10.436, 0.0], [0.0, 2.087, 0.0], [0.0, 6.262, 0.0], [-4.174, 2.087, 0.0], [-4.174, 6.262, 0.0], [-2.087, 6.262, 1.476], [-2.087, 10.436, 1.476], [-6.262, 6.262, 1.476], [2.087, 6.262, 1.476], [-2.087, 2.087, 1.476], [-2.087, 8.349, 2.952], [-6.262, 4.174, 2.952], [2.087, 4.174, 2.952], [2.087, 8.349, 2.952], [-2.087, 4.174, 2.952], [0.0, 4.174, 4.428], [0.0, 8.349, 4.428], [-4.174, 4.174, 4.428], [-4.174, 8.349, 4.428], [0.0, 0.0, 4.428], [-0.05, 6.272, 5.918], [-4.209, 2.077, 5.943], [-4.158, 6.273, 5.877], [-4.136, 10.43, 5.924], [-0.014, 2.079, 5.854], [-6.275, 6.238, 7.262], [2.072, 6.298, 7.317], [-2.07, 2.014, 7.351], [-2.137, 6.372, 7.436], [-2.095, 10.406, 7.514], [2.341, 8.316, 8.826], [-2.062, 4.157, 8.728], [2.08, 4.154, 8.774], [-6.146, 4.29, 8.915], [-2.232, 8.342, 9.146], [-4.416, 9.495, 10.26], [-4.002, 3.502, 10.208], [-0.028, 4.355, 10.197], [-4.016, 12.386, 10.481], [-5.701, 6.424, 10.665], [1.373, 8.312, 11.195], [-1.1, 9.71, 11.396], [-2.332, 7.098, 11.526], [0.226, 2.195, 11.527], [-3.889, 5.181, 12.103], [-4.789, 8.114, 12.451], [0.066, 5.79, 12.396], [-3.459, 11.547, 12.98], [2.607, 6.351, 13.229], [-5.258, 3.706, 13.71], [1.197, 3.575, 13.508], [-0.781, 1.089, 13.583], [-0.064, 8.135, 13.755], [-1.917, 4.652, 13.714], [-2.958, 9.189, 13.892], [-3.01, 2.282, 14.433], [-3.636, 11.615, 15.418], [-2.197, 6.94, 15.407], [0.396, 5.663, 15.502], [-6.573, 5.719, 15.587], [-5.207, 8.369, 15.472], [-0.738, 2.992, 15.619], [1.937, 8.383, 15.579], [-0.917, 9.993, 15.653], [-3.67, 4.368, 15.837], [-1.532, 5.06, 17.517], [1.19, 3.627, 17.464], [-4.368, 6.449, 17.312], [-2.928, 2.193, 17.35], [-0.2, 0.821, 17.538], [-5.854, 3.654, 17.479], [-0.221, 7.766, 17.408], [2.607, 6.374, 17.151], [-3.001, 9.193, 17.236], [-2.343, 7.196, 19.233], [0.622, 5.759, 19.28], [-5.04, 8.551, 19.23], [-3.68, 4.328, 19.213], [-0.9, 2.929, 19.328], [-6.412, 5.783, 19.285], [-0.926, 9.843, 19.203], [1.874, 8.397, 19.269], [-3.777, 11.15, 19.217], [-1.607, 5.04, 21.1], [1.216, 3.629, 21.137], [-4.362, 6.408, 21.095], [-3.026, 2.224, 21.04], [-0.176, 0.806, 21.122], [-5.777, 3.605, 21.025], [-0.223, 7.821, 21.125], [2.612, 6.404, 21.176], [-2.963, 9.222, 21.149], [-2.337, 7.161, 22.979], [0.441, 5.754, 22.872], [-4.937, 8.451, 22.984], [-3.737, 4.283, 22.952], [-0.966, 2.859, 22.91], [-6.421, 5.61, 22.945], [-0.92, 9.943, 23.008], [1.903, 8.583, 22.968], [-3.562, 11.314, 23.035], [-1.632, 5.012, 24.723], [1.178, 3.632, 24.586], [-4.356, 6.401, 24.894], [-2.963, 2.22, 24.875], [-0.176, 0.871, 24.979], [-5.724, 3.623, 24.921], [-0.228, 7.795, 24.766], [2.605, 6.425, 24.65], [-2.964, 9.225, 25.056]]}}], "notes_on_the_results": {"notes": ["in cells 1, 2 and 3 the two interfaces together are rich in the semiconductor's anions, as the search could choose among a face's endings and add atoms; a real contact with fewer to draw on could have another barrier", "the chemical potentials given are in the middle of the range that the two crystals allow; the search could add or remove atoms at those, as if from a reservoir, and the interface energy includes what that gained; had the two crystals been their only source, with pure elements left over, the same cells would give about −0.3 J/m², or less if those elements reacted in turn", "at electron barriers under 0.09 eV the Fermi level is inside r²SCAN's own conduction band, whose electrons may hold the barrier up", "in 2 of its 3 cells the two crystals have mixed, so the interface isn't abrupt: the barrier there is that of the mixed layer found, and not of the contact's own crystal and face, and the interface energy includes the heat of that reaction, as far as this thin cell and short search let it go"]}, "run_times": ["structure search with the learned potential PET-MAD, 3 runs (154 to 168 atoms): 492 to 835 s each on 16 vCPUs (AMD EPYC, Intel Xeon).", "r²SCAN relaxation in our DFT code, 3 runs (154 to 168 atoms): 123 to 313 s each on 16 vCPUs (AMD EPYC).", "r²SCAN single point in our DFT code (161 atoms): 304 s on 60 vCPUs (AMD EPYC).", "r²SCAN single point in our DFT code, 2 runs (154 to 168 atoms): 126 to 135 s each on 60 vCPUs (AMD EPYC)."]}